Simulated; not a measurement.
{"formula": "Mg6VH16", "space_group": "Fm-3m", "property": "band gap", "method": {"name": "HSE06, without phonons or spin–orbit coupling", "program": "dft", "known_error": "In our tests HSE06 closed several narrow gaps, of up to 0.3 eV, and an optical one of 0.75 eV. A zero can also be false where the real crystal has a lower symmetry."}, "notes": ["The run keeps the crystal's symmetry, so it could miss a gap that needs orbitals or charges to order.", "The remaining notes are on the crystal's structure and ground state.", "r²SCAN can give a metal moments that are too large, or that the real one lacks, and can choose the wrong order."], "structure": {"cell": {"a": 9.347}, "sites": [["Mg", "24d", 0, 0.25, 0.25], ["V", "4a", 0, 0, 0], ["H", "32f", 0.1099, 0.1099, 0.1099], ["H", "32f", 0.3565, 0.3565, 0.3565]], "relaxed_in": "r²SCAN", "starting_structure": "a calculated one from the Materials Project"}, "values": {"band_gap_eV": 0.0}, "ground_state": {"method": "r²SCAN", "program": "dft", "energy_above_hull_meV_per_atom": 88, "band_gap_eV": 0.0, "magnetic_order": "antiferromagnetic"}, "notes_on_the_results": {"notes": ["The remaining notes are on the crystal's structure and ground state.", "The ground state's Fermi level lies about 0.7 eV above a gap of about 0.4 eV, with 2 electrons between them for every 46 atoms, and about 1.9 eV below a gap of about 0.6 eV, with 6 holes between them for every 46 atoms."]}, "run_times": {"this_property": ["HSE06 single point with band energies (46 atoms, 32 k-points, bands at 2 k-points, spin-polarised): 4.3 min on 16 vCPUs (AMD EPYC).", "PBEsol+U single point, 5 runs (46 atoms, 8 k-points, spin-polarised): 10 to 13 s each on 4 vCPUs (AMD EPYC), summing to 56 s.", "PBEsol+U search for the lowest filling of the orbitals (46 atoms, 8 k-points, spin-polarised, light settings): 9 s on 4 vCPUs (AMD EPYC).", "HSE06 single point (46 atoms, 32 k-points, spin-polarised): 3.1 min on 16 vCPUs (AMD EPYC).", "Together these used 2.0 vCPU-hours."]}}